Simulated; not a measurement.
{"property": "binding energies and charge levels of a defect pair", "host": "bulk 2H-WSe₂", "formula": "WSe2", "space_group": "P6_3/mmc", "defect": "O on a site of Se next to an interstitial H", "symbol": "O_Se–H_i", "method": "The defects' values and the gaps are calculated by DFT, and not measured. The main ones are the hybrid HSE06's, with r²SCAN's beside them where those were obtained. The program is the DFT code, a plane-wave PAW code, at 420 eV, with one mean-value k-point in each supercell. In every functional the cell is held at the measured lattice, and the host's sites and the distances between them are r²SCAN's. At each charge r²SCAN relaxed many starts in the small cell (sites, bonds made or broken, spins and random moves), and the best of those in the main cell. HSE06 then relaxed the best few at the charges that might be stable, with further starts where a carrier might settle on one atom. Charged cells have Kumagai and Oba's correction (Phys. Rev. B 89, 195205), by our own code, with the static permittivity. Band edges are the perfect crystal's in the same functional, a hybrid's from a coarse mesh plus r²SCAN's change to a fine one, and they aren't shifted to the measured gap. As a check of the size, r²SCAN's lowest structures were relaxed again in the large cell. There is no spin–orbit coupling, dispersion term or vibrational energy. Each run's spin is collinear and fixed. Open shells with no net spin were tried only on dangling bonds in a covalent crystal, or where some moments had turned over by themselves. Holes on separate anions were mostly tried only with parallel spins, so their net spin is undecided.", "known_error": "Against 60 measured levels of pairs, most of them in Si and none a deep one in an oxide, this method's HSE06 missed by 0.09 eV on average and by at most 0.42, so close levels or spins may be in the wrong order, and 14 of the 60 came out metastable or at or beyond a band's edge. Against 18 measured binding energies HSE06 missed by 0.21 eV on average and by at most 0.74, nearly always binding too strongly. Other functionals' values weren't checked against measurements. Levels in wide-gap oxides and nitrides are probably less sure, since they move with the share of exact exchange. The large cell moved about 95% of r²SCAN's levels and bindings by 0.09 eV or less, though it tends to move a layered host's further. Searching 61 defects again, with three times the random moves, found a lower state in HSE06 for 5 of them, by 0.2 to 0.5 eV, and at 7 of 183 stable charges.", "definitions": "The two parts are nearest neighbours of their kinds of site, and an interstitial lies beside its partner or on an atom beside it. A binding energy is the separate parts' energy less the pair's, so it's positive where they attract. At a fixed charge the parts share it in the cheapest way that their counted states allow, which may leave a hole (h⁺) or an electron (e⁻) to the crystal. At a given Fermi level each has its own stable charge, and electrons come and go at that level. A neutral defect is the lowest of its neutral state and its charged ones with their carriers given to the crystal, at the band's edge or self-trapped. Each charge has the lowest sites, shape and spin that were found for it, so a level may join states on unlike sites. Levels are thermodynamic. Stable charges, structures and unlabelled values are HSE06's. A level at or just beyond an edge is of a localised state, and may lie inside the real gap, above all where HSE06's is too narrow. Another functional's values are for the same charges, from its own valence band, and may lie outside its own gap. They're left out where no such state was obtained in it, or its lowest isn't counted. A state isn't counted if a carrier has over 30% of its weight spread on the far half of the atoms, so shallow, hydrogen-like levels are missing, and such a donor or acceptor shows as charged across the gap. Nor is one in which the host breaks down at an extreme charge, by joining its anions with more holes than the parts bring or by further atoms leaving their sites, though most that have a milder charge's shape do count, as do most pairs with v_O at +2. Such states weren't searched in full. A state's energy is its cell's less the perfect cell's, with its electrons exchanged at the valence band's top and no reservoir for its atoms. Its nearest atoms are in Å from its middle. An atom's moment is the spin in its share of the cell, which can be a neighbour's dangling bond's. A small v is a vacancy.", "notes_with_values_in_HSE06_unless_they_name_another_method": [], "band_gap_eV": {"HSE06": 1.45, "r2SCAN": 1.1}, "binding_energies": {"at_fixed_charge": [{"reaction": "O_Se(0) + H_i(+1) → O_Se–H_i(+1)", "binding_eV": {"HSE06": 0.24, "r2SCAN": 0.13, "r2SCAN_in_the_large_cell": 0.12}}, {"reaction": "O_Se(0) + H_i(0) → O_Se–H_i(0)", "binding_eV": {"HSE06": 0.1, "r2SCAN": 0.13, "r2SCAN_in_the_large_cell": 0.11}}, {"reaction": "O_Se(0) + H_i(0) + e⁻ → O_Se–H_i(-1)", "binding_eV": {"HSE06": 0.13}}], "by_fermi_level_in_HSE06": [{"fermi_level": "the valence band's top", "reaction": "O_Se(0) + H_i(+1) → O_Se–H_i(+1)", "binding_eV": {"HSE06": 0.24}}, {"fermi_level": "mid-gap", "reaction": "O_Se(0) + H_i(+1) → O_Se–H_i(+1)", "binding_eV": {"HSE06": 0.24}}, {"fermi_level": "the conduction band's bottom", "reaction": "O_Se(0) + H_i(0) + e⁻ → O_Se–H_i(-1)", "binding_eV": {"HSE06": 0.13}}], "between_neutral_defects_in_HSE06": {"binding_eV": {"HSE06": 0.1}, "with_their_carriers_in_the_crystal": []}}, "stable_charges_in_HSE06": [1, 0, -1], "charge_transition_levels": [{"transition": "(+1/0)", "above_valence_band_eV": {"HSE06": 1.31, "r2SCAN": 0.99, "r2SCAN_in_the_large_cell": 1.03}, "below_conduction_band_in_HSE06_eV": 0.13}, {"transition": "(0/-1)", "above_valence_band_eV": {"HSE06": 1.42, "r2SCAN": 1.16, "r2SCAN_in_the_large_cell": 1.15}, "below_conduction_band_in_HSE06_eV": 0.03}], "parts_alone": {"O_Se": {"stable_charges_in_HSE06": [0], "charge_transition_levels": []}, "H_i": {"stable_charges_in_HSE06": [1, 0], "charge_transition_levels": [{"transition": "(+1/0)", "above_valence_band_eV": {"HSE06": 1.18, "r2SCAN": 0.99, "r2SCAN_in_the_large_cell": 1.02}, "below_conduction_band_in_HSE06_eV": 0.27}]}}, "states": [{"method": "HSE06", "charge": 1, "stable_for_fermi_levels_eV": [0.0, 1.31], "net_spin_μB": 0, "structure": "One O lies 0.57 Å from a 3-fold site of Se, with 1 H at 0.97 Å and 3 W at 2.17 to 2.18 Å. One H lies between the sites, with 1 O at 0.97 Å, 3 W at 2.80 Å and 6 Se at 3.26 Å. Those two atoms are 0.97 Å apart.", "energy_eV": {"HSE06": 4888.634}, "of_which_Kumagai_Oba_correction_eV": 0.054, "nearest_atoms": ["O 0.00 0.00 -0.48", "H 0.00 0.00 0.48", "W 0.00 1.85 -1.62", "W 1.60 -0.93 -1.62", "W -1.60 -0.93 -1.62", "Se 0.00 0.00 -3.32", "Se 1.61 2.80 0.07", "Se 3.23 0.00 0.07", "Se -3.23 0.00 0.07", "Se -1.62 -2.80 0.07", "Se 1.62 -2.80 0.07", "Se -1.62 2.80 0.07", "Se 1.63 -0.94 3.24", "Se -1.64 -0.94 3.24", "Se 0.00 1.89 3.24"], "next_state_found": {"method": "HSE06", "higher_by_eV": {"HSE06": 0.24}, "net_spin_μB": 0, "structure": "One O lies 0.69 Å from a 3-fold site of Se, with 3 W at 2.03 to 2.07 Å. One H lies between the sites, with 3 W at 1.90 to 2.00 Å. Those two atoms are 3.88 Å apart."}}, {"method": "HSE06", "charge": 0, "stable_for_fermi_levels_eV": [1.31, 1.42], "net_spin_μB": 1, "structure": "One O lies 0.50 Å from a 3-fold site of Se, with 1 H at 0.98 Å and 3 W at 2.18 to 2.19 Å. One H lies between the sites, with 1 O at 0.98 Å, 3 W at 2.84 to 2.86 Å and 8 Se at 3.25 to 3.27 Å. Those two atoms are 0.98 Å apart. Its largest moments, in μB, are 0.12 on W, 0.12 on W and 0.11 on W.", "energy_eV": {"HSE06": 4889.948}, "of_which_Kumagai_Oba_correction_eV": 0, "nearest_atoms": ["O 0.00 0.00 -0.49", "H 0.00 0.00 0.49", "W 1.57 -0.91 -1.70", "W -0.01 1.82 -1.70", "W -1.58 -0.91 -1.71", "Se 0.00 0.00 -3.43", "Se 3.21 0.00 -0.01", "Se 1.60 2.79 -0.01", "Se 1.62 -0.95 3.15", "Se -3.23 0.00 -0.01", "Se 1.61 -2.80 -0.01", "Se -1.62 2.79 -0.01", "Se -1.62 -2.79 -0.02", "Se -0.01 1.88 3.15", "Se -1.65 -0.95 3.15"], "next_state_found": {"method": "HSE06", "higher_by_eV": {"HSE06": 0.16}, "net_spin_μB": 1, "structure": "One H lies between the sites, with 3 W at 1.83 to 2.20 Å. One O lies 0.68 Å from a 3-fold site of Se, with 3 W at 2.04 to 2.08 Å and 1 H at 2.23 Å. Those two atoms are 2.23 Å apart. Its largest moments, in μB, are 0.68 on W."}}, {"method": "HSE06", "charge": -1, "stable_for_fermi_levels_eV": [1.42, 1.45], "net_spin_μB": 0, "structure": "One O lies 0.30 Å from a 3-fold site of Se, with 1 H at 0.99 Å and 3 W at 2.19 Å. One H lies between the sites, with 1 O at 0.99 Å, 3 W at 2.92 to 2.93 Å and 8 Se at 3.10 to 3.29 Å. Those two atoms are 0.99 Å apart.", "energy_eV": {"HSE06": 4891.368}, "of_which_Kumagai_Oba_correction_eV": 0.182, "nearest_atoms": ["O 0.00 0.00 -0.49", "H 0.00 0.00 0.49", "W -1.44 -0.84 -1.91", "W 0.01 1.67 -1.91", "W 1.46 -0.84 -1.91", "Se 0.00 1.89 2.95", "Se -1.64 -0.95 2.96", "Se 1.64 -0.95 2.95", "Se -3.19 -0.01 -0.23", "Se 1.59 2.77 -0.23", "Se -1.60 -2.77 -0.23", "Se 3.21 -0.01 -0.23", "Se -1.58 2.78 -0.23", "Se 1.62 -2.77 -0.23", "Se 0.01 0.00 -3.77"], "next_state_found": {"method": "HSE06", "higher_by_eV": {"HSE06": 0.08}, "net_spin_μB": 0, "structure": "One O lies 0.62 Å from a 3-fold site of Se, with 1 H at 0.97 Å and 2 W at 2.15 Å. One H lies between the sites, with 1 O at 0.97 Å and 3 W at 2.42 to 2.58 Å. Those two atoms are 0.97 Å apart."}}, {"method": "HSE06", "charge": -3, "stable_for_fermi_levels_eV": null, "net_spin_μB": 0, "structure": "One H lies between the sites, with 1 O at 0.97 Å, 3 W at 2.58 to 2.62 Å and 2 Se at 2.90 to 2.92 Å. One O lies 0.60 Å from a 3-fold site of Se, with 1 H at 0.97 Å and 2 W at 2.16 Å. Those two atoms are 0.97 Å apart. Of the host's other atoms, these have drawn together: W–W from 3.28 to 2.64 Å.", "energy_eV": {"HSE06": 4895.391}, "of_which_Kumagai_Oba_correction_eV": 1.339}], "search": {"charges_tried": [-3, -2, -1, 0, 1, 2, 3], "r2SCAN_relaxations_in_the_small_cell": 322, "r2SCAN_relaxations_in_the_main_cell": 33, "HSE06_relaxations": 11}, "host_crystal": {"lattice": "measured (Schutte et al., Journal of Solid State Chemistry, 1987, doi:10.1016/0022-4596(87)90057-0), with the atoms relaxed in r²SCAN", "primitive_cell_Å": ["3.2820 0.0000 0.0000", "-1.6410 2.8423 0.0000", "0.0000 0.0000 12.9600"], "atoms_Å": ["W 0.0000 1.8949 3.2400", "W 1.6410 0.9474 9.7200", "Se 0.0000 1.8949 8.0526", "Se 1.6410 0.9474 4.9074", "Se 1.6410 0.9474 1.5726", "Se 0.0000 1.8949 11.3874"], "static_permittivity_in_r2SCAN_xx_yy_zz": [14.7, 14.7, 6.8], "supercells": {"small": {"atoms": 72, "nearest_image_Å": 11.4}, "main": {"atoms": 120, "nearest_image_Å": 13.1, "matrix": [[0, -4, 0], [1, 0, 1], [-5, -3, 0]], "k_point": [0.23, 0.27, 0.25]}, "large": {"atoms": 240, "nearest_image_Å": 18.3}}}, "run_times": ["search of many r²SCAN relaxations, four at a time, in the small cell, 10 runs (72 to 73 atoms): 1,637 to 3,464 s each on 16 vCPUs (AMD EPYC).", "r²SCAN relaxation, in the main cell, 34 runs: 88 to 601 s each on 8 vCPUs (AMD EPYC).", "HSE06 band edges, in the primitive cell (6 atoms): 15 s on 32 vCPUs (AMD EPYC).", "r²SCAN band edges, in the primitive cell, 2 runs (6 atoms): 6 to 10 s each on 32 vCPUs (AMD EPYC).", "HSE06 relaxation, in the main cell, 12 runs: 8 to 21 s each on one H100.", "r²SCAN relaxation, in the large cell, 4 runs: 6 to 14 s each on one H100."]}